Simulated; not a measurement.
{"material": "amorphous Sn₂₉Al₂₇Si₂₃In₂₁ oxide", "family": "amorphous oxide semiconductors", "design": {"base": "In", "second": "Al", "second_percent": 27, "third": "Si", "third_percent": 23, "fourth": "Sn", "fourth_percent": 29}, "nominal_atomic_percent": {"Al": 9.78, "In": 7.61, "O": 63.77, "Si": 8.33, "Sn": 10.51}, "method": "One cell of this glass, which learned potentials quenched from the melt and DFT then relaxed. One cell's values scatter about the glass's. Springs kept the hot anions from pairing. So fast a quench leaves more disorder than a real glass has, and the composition may really crystallise or unmix. VASP then calculated the cells in r²SCAN+rVV10 at one k-point, without spin. A cell counts as relaxed if no force is over 0.15 eV/Å. A learned potential proposes how the ions follow a strain or a field, and directions in which it slides are pinned. That can leave one cell's modulus a fifth too high. The moduli are Voigt's averages, an upper bound. Neighbours are counted within 1.32 times the cation's usual distance to its three nearest anions, and their means are over the cations. The mean bond length averages each kind of bond's median. The formation energy is from the elements' crystals and molecules, whose runs had their own cutoff and k-meshes, with no correction. The electrons' responses are plain r²SCAN's. The spectrum is of independent electrons on a finer mesh, with the empty bands raised by HSE06's shift. Tauc's line is fitted where α is 30,000 to 200,000 per cm, and no gap is given where it ends well below the cells' lowest transitions. The index is at 633 nm, from ε∞ in a finite field, with that spectrum's dispersion.", "check_against_measurements": {"summary": "Against measurements on dense films and bulk glasses of oxides and oxynitrides, this method's mean error, and its root-mean-square error in a change, were: density 1% low and 5% (45 cases); Young's modulus 18% low and 21% (29 cases); index 1% high and 3% (34 cases); dielectric constant κ 3% low and 37% (76 cases); Tauc gap 13% low and 23% (31 cases, and 1 with no value). Over amorphous materials of all sorts, they were 1% high and 2% for 50 bond lengths, and 1% high and 13% for 53 coordination numbers. No formation energy or thermal conductivity was compared.", "properties": {"density": {"bar": "met", "least_change_taken_as_resolved": "12%"}, "Young's modulus": {"bar": "missed, with an error in a change of 21% (23% among films), against a bar of 11% and 64% for predicting no change", "least_change_taken_as_resolved": "26%"}, "refractive index": {"bar": "missed, with an error in a change of 4.1% among films, against a bar of 3.5% and 19% for predicting no change", "least_change_taken_as_resolved": "7%"}, "dielectric constant κ": {"bar": "missed, with an error in a change of 37% (45% among films), against a bar of 15% and 90% for predicting no change", "least_change_taken_as_resolved": "57%"}, "mean bond length": {"bar": "missed, with an error in a change of 2.7% among films, against a bar of 2% and 22% for predicting no change", "least_change_taken_as_resolved": "4%"}, "mean coordination number": {"bar": "missed, with an error in a change of 13% (15% among films), against a bar of 10% and 69% for predicting no change", "least_change_taken_as_resolved": "17%"}}}, "atoms_in_the_cell": {"Al": 10, "In": 8, "O": 65, "Si": 9, "Sn": 10}, "density_g_per_cm3": 4.795, "youngs_modulus_gpa": 129.872, "mean_coordination": 5.0, "mean_bond_length_angstrom": 1.936, "formation_energy_ev_per_atom": -2.406, "static_dielectric_constant": 9.379, "refractive_index": 1.82, "tauc_gap_ev": 3.342, "bulk_modulus_gpa": 103.548, "shear_modulus_gpa": 50.301, "electronic_dielectric_constant": 3.221, "hse06_gap_between_levels_at_gamma_ev": 3.101, "failures": [], "structure_from_the_learned_potential": {"cubic_cell_side_angstrom": 10.85, "positions_angstrom": {"Al": [[5.81, 10.03, 5.863], [8.794, 10.152, 4.158], [10.464, 4.17, 8.495], [8.122, 8.711, 6.325], [6.189, 8.656, 10.402], [3.952, 9.049, 1.155], [3.976, 10.487, 3.309], [8.712, 10.665, 10.386], [6.513, 6.506, 4.148], [4.935, 3.726, 9.63]], "In": [[1.799, 1.935, 8.239], [0.886, 5.096, 5.257], [1.818, 7.681, 8.032], [9.991, 2.716, 0.934], [3.345, 7.885, 4.862], [1.637, 1.575, 4.41], [6.5, 6.017, 1.109], [1.163, 0.328, 0.704]], "O": [[4.396, 9.776, 4.893], [7.312, 9.852, 0.525], [9.668, 9.008, 3.12], [8.994, 5.377, 9.034], [0.857, 9.113, 0.946], [6.491, 8.962, 7.15], [6.796, 3.638, 9.215], [5.136, 5.723, 2.959], [8.567, 3.615, 6.087], [5.383, 9.893, 2.348], [3.099, 3.914, 2.522], [9.834, 6.733, 0.812], [0.957, 0.268, 2.945], [0.76, 7.108, 2.679], [2.699, 5.872, 4.244], [0.337, 3.082, 4.883], [5.239, 7.092, 5.205], [8.259, 1.05, 6.898], [3.604, 3.091, 0.058], [4.394, 3.91, 4.77], [3.583, 8.003, 6.977], [0.83, 9.36, 7.57], [9.265, 1.055, 4.303], [6.07, 3.105, 6.596], [9.644, 9.541, 5.718], [7.62, 0.895, 9.63], [7.307, 9.867, 4.98], [3.06, 8.887, 2.881], [10.7, 2.481, 7.805], [0.53, 0.525, 5.944], [7.09, 4.961, 4.71], [2.101, 5.72, 6.932], [9.008, 7.609, 7.467], [6.93, 2.348, 4.283], [1.404, 4.061, 8.895], [7.404, 7.365, 10.304], [6.836, 5.814, 7.364], [7.515, 6.874, 2.691], [7.852, 7.351, 5.186], [4.924, 5.348, 10.583], [2.951, 7.727, 0.239], [2.987, 6.249, 9.212], [5.804, 1.313, 1.074], [9.491, 3.297, 9.892], [4.988, 1.925, 9.118], [8.811, 2.962, 2.517], [9.965, 0.708, 0.447], [10.426, 5.146, 6.992], [1.758, 5.146, 0.633], [1.285, 8.933, 4.997], [1.223, 2.606, 1.134], [7.692, 0.394, 2.641], [9.446, 9.363, 9.599], [2.328, 0.756, 9.795], [2.642, 2.149, 6.402], [0.424, 7.047, 9.478], [4.804, 9.865, 10.516], [5.187, 7.667, 0.775], [3.671, 1.265, 4.004], [7.814, 4.574, 0.585], [5.076, 7.655, 9.201], [9.956, 5.943, 4.52], [5.432, 0.683, 6.687], [3.956, 4.108, 8.197], [3.229, 0.011, 1.417]], "Si": [[7.087, 3.551, 5.4], [0.364, 9.752, 6.114], [2.62, 4.959, 8.264], [8.146, 1.81, 3.352], [4.167, 6.813, 10.314], [3.876, 4.879, 3.595], [8.128, 4.272, 9.914], [2.427, 3.751, 1.047], [6.493, 10.806, 1.577]], "Sn": [[4.467, 2.173, 5.7], [9.505, 6.962, 2.832], [8.646, 5.872, 6.348], [1.01, 7.03, 0.589], [6.778, 1.665, 8.084], [4.22, 0.966, 10.701], [0.929, 9.116, 2.963], [5.465, 7.204, 7.239], [9.231, 7.439, 9.515], [9.821, 1.971, 6.115]]}}, "structure_relaxed_by_dft": {"cubic_cell_side_angstrom": 10.83, "positions_angstrom": {"Al": [[5.785, 10.003, 5.863], [8.765, 10.14, 4.145], [10.469, 4.159, 8.476], [8.111, 8.702, 6.315], [6.18, 8.637, 10.378], [3.945, 9.023, 1.162], [3.958, 10.474, 3.297], [8.689, 10.638, 10.379], [6.508, 6.508, 4.134], [4.927, 3.718, 9.619]], "In": [[1.793, 1.885, 8.191], [0.896, 5.093, 5.236], [1.811, 7.669, 8.017], [9.955, 2.742, 0.949], [3.337, 7.869, 4.853], [1.642, 1.611, 4.366], [6.493, 5.997, 1.108], [1.14, 0.333, 0.713]], "O": [[4.369, 9.769, 4.888], [7.299, 9.815, 0.538], [9.646, 8.993, 3.116], [8.988, 5.36, 9.005], [0.85, 9.095, 0.942], [6.474, 8.93, 7.142], [6.791, 3.613, 9.209], [5.132, 5.72, 2.94], [8.55, 3.622, 6.078], [5.369, 9.866, 2.35], [3.081, 3.903, 2.529], [9.81, 6.707, 0.817], [0.956, 0.263, 2.945], [0.758, 7.087, 2.684], [2.701, 5.873, 4.226], [0.328, 3.093, 4.851], [5.237, 7.093, 5.188], [8.237, 1.064, 6.877], [3.595, 3.082, 0.069], [4.405, 3.915, 4.761], [3.575, 7.988, 6.969], [0.862, 9.38, 7.567], [9.243, 1.056, 4.297], [6.054, 3.105, 6.589], [9.629, 9.54, 5.711], [7.55, 0.81, 9.581], [7.284, 9.849, 4.981], [3.051, 8.864, 2.874], [10.683, 2.471, 7.782], [0.549, 0.54, 5.912], [7.078, 4.96, 4.68], [2.114, 5.716, 6.904], [8.993, 7.599, 7.457], [6.9, 2.344, 4.286], [1.432, 4.033, 8.86], [7.389, 7.336, 10.283], [6.832, 5.789, 7.341], [7.499, 6.884, 2.675], [7.855, 7.341, 5.171], [4.912, 5.324, 10.582], [2.944, 7.696, 0.261], [2.975, 6.236, 9.202], [5.793, 1.311, 1.076], [9.491, 3.281, 9.869], [4.96, 1.923, 9.097], [8.79, 2.984, 2.544], [9.911, 0.727, 0.472], [10.431, 5.138, 6.975], [1.722, 5.122, 0.636], [1.276, 8.897, 4.995], [1.208, 2.588, 1.157], [7.673, 0.391, 2.647], [9.443, 9.34, 9.604], [2.309, 0.763, 9.79], [2.64, 2.181, 6.369], [0.428, 7.024, 9.461], [4.792, 9.845, 10.497], [5.18, 7.652, 0.773], [3.681, 1.275, 3.979], [7.824, 4.553, 0.592], [5.07, 7.632, 9.183], [9.938, 5.911, 4.498], [5.41, 0.678, 6.682], [4.001, 4.141, 8.166], [3.221, 0.007, 1.421]], "Si": [[7.065, 3.562, 5.393], [0.374, 9.75, 6.108], [2.636, 4.95, 8.235], [8.12, 1.814, 3.353], [4.159, 6.794, 10.301], [3.876, 4.876, 3.583], [8.128, 4.257, 9.891], [2.41, 3.735, 1.052], [6.479, 10.78, 1.58]], "Sn": [[4.467, 2.17, 5.673], [9.484, 6.953, 2.834], [8.647, 5.859, 6.333], [1.003, 7.013, 0.593], [6.754, 1.668, 8.058], [4.202, 0.963, 10.68], [0.926, 9.094, 2.96], [5.449, 7.168, 7.226], [9.22, 7.417, 9.503], [9.808, 1.976, 6.093]]}}, "run_times": ["melt and quench on the learned potential PET-MAD-S 1.6 (with VASP's single points, to correct its pressure), 6 runs (99 to 102 atoms): 2,311 to 9,537 s each on 16 vCPUs (AMD EPYC, Intel Xeon).", "r²SCAN+rVV10 relaxation in VASP, 6 runs (99 to 102 atoms): 441 to 2,252 s each on 16 vCPUs (AMD EPYC, Intel Xeon).", "r²SCAN response to a field in VASP, 4 runs (100 to 102 atoms): 891 to 2,800 s each on 16 vCPUs (AMD EPYC, Intel Xeon).", "r²SCAN+rVV10 force constants in VASP, 4 runs (100 to 102 atoms): 755 to 1,185 s each on 16 vCPUs (AMD EPYC).", "r²SCAN+rVV10 elastic constants in VASP, 6 runs (99 to 102 atoms): 932 to 1,824 s each on 16 vCPUs (AMD EPYC, Intel Xeon).", "HSE06 levels in VASP, 4 runs (100 to 102 atoms): 229 to 242 s each on 16 vCPUs (AMD EPYC).", "r²SCAN optical spectrum in VASP, 4 runs (100 to 102 atoms): 1,408 to 1,828 s each on 16 vCPUs (AMD EPYC)."]}